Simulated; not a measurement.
{"formula": "TiW", "space_group": "P2_1/m", "property": "plasma frequency and Fermi velocity", "method": {"name": "r²SCAN", "program": "The DFT code and BoltzTraP2 26.3.1", "known_error": "In our tests on 28 metals, its plasma frequencies missed the measured ones by 13% in the median and were mostly too high, most of all in the magnets Fe and FeSn, at 1.7 and 2.6 times the measured."}, "notes": ["BoltzTraP2 interpolated the bands from 910 irreducible k-points. The sums over the Fermi surface are at 300 K, without spin–orbit coupling. The plasma frequency is Drude's, unscreened. All electrons are taken to have one mean free path λ, which isn't calculated. Correlations that make electrons heavier are left out.", "These are the figures of the magnetic order that is given, and can change much with that order."], "caution": "The crystal's structure or ground state is in some doubt; see the notes after the results.", "structure": {"cell": {"a": 2.747, "b": 4.503, "c": 5.299, "beta": 100.42}, "sites": [["Ti", "2e", 0.1435, 0.25, 0.3751], ["W", "2e", 0.6064, 0.25, 0.8809]], "relaxed_in": "r²SCAN", "starting_structure": "a calculated one from the Alexandria database"}, "values": {"plasma_frequency_eV": 5.11, "rms_fermi_velocity_1e5_m_per_s": 4.14, "resistivity_times_mean_free_path_1e-16_ohm_m2": 8.35, "lowest_plasma_frequency_eV": 4.78, "highest_plasma_frequency_eV": 5.61, "resistivity_times_mean_free_path_along_best_axis_1e-16_ohm_m2": 6.81, "resistivity_times_mean_free_path_along_worst_axis_1e-16_ohm_m2": 9.49}, "ground_state": {"method": "r²SCAN", "program": "dft", "energy_above_hull_meV_per_atom": 48, "magnetic_order": "antiferromagnetic", "kind_of_order_is_decided_in_this_method": false}, "notes_on_the_results": {"notes": ["The plasma frequency is 5.61 eV at 4° from [10−1], 4.89 at 29° from the normal to the bc plane and 4.78 along b, with a root mean square of 5.11. On their own k-mesh, these sums have 0.94 states per eV and atom at the Fermi level.", "The resistivity times λ is 6.81 × 10⁻¹⁶ Ω m² at 3° from [10−1], 9.34 at 28° from the normal to the bc plane and 9.49 along b, with a harmonic mean of 8.35.", "The remaining notes are on the crystal's structure and ground state.", "The magnetic order is undecided, since the lowest states are too close to rank with confidence. DFT often gives a metal weak moments that the real one lacks, so this one's may not be real."]}, "run_times": {"this_property": ["r²SCAN single point with band energies, 3 runs (4 atoms, 3,420 k-points, spin-polarised): from 36 s (bands at 347 k-points) to 40 s (bands at 320 k-points) on 16 vCPUs (AMD EPYC), summing to 1.9 min.", "BoltzTraP2, band interpolation and Boltzmann transport, 2 runs (4 atoms, 12 bands): 13 s (347 irreducible k-points) and 15 s (910 irreducible k-points) on 4 vCPUs (AMD EPYC).", "Together these used 33 vCPU-minutes."]}}